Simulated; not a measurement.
{"formula": "Ba2RhIrGa6", "space_group": "C2/m", "property": "Mössbauer parameters", "of": {"nucleus": "193Ir"}, "method": {"name": "r²SCAN", "program": "dft", "known_error": "These runs use's own PAW data, which differ from the ground state's."}, "notes": ["Spin–orbit coupling is left out, which can move the gradients at and beside Ir. In our tests it moved some heavy elements' by next to nothing, and Bi's in Bi₂Se₃ by over half."], "structure": {"cell": {"a": 12.12, "b": 6.282, "c": 7.273, "beta": 126.91}, "sites": [["Ba", "4i", 0.2509, 0, 0.8456], ["Rh", "2a", 0, 0, 0], ["Ir", "2d", 0, 0.5, 0.5], ["Ga", "4i", 0.2494, 0, 0.3308], ["Ga", "8j", 0.053, 0.2472, 0.3034]], "relaxed_in": "r²SCAN", "starting_structure": "a calculated one from the Alexandria database"}, "values": {"sites": {"Ir": {"isomer_shift_mm_per_s": -0.03, "quadrupole_splitting_mm_per_s": -1.65, "Vzz_1e21_V_per_m2": -9.94, "asymmetry": 0.69, "Vzz_axis": "at 86° to its shortest bond (to Ga)"}}}, "ground_state": {"method": "r²SCAN", "program": "dft", "energy_above_hull_meV_per_atom": 15, "magnetic_order": "none"}, "notes_on_the_results": {"notes": ["The parameters are for atoms at rest. Velocities are for the γ ray of 73 keV. The splitting has the sign of eQVzz, for the ground level's tabulated quadrupole moment Q of +751 mb (Stone, IAEA, INDC(NDS)-0833, 2021).", "By Löwdin's projections in the DFT code, Ir's d orbitals hold 8.08 electrons, and dxy + dx²−y² − (dxz + dyz)/2 − dz² is −0.14, with z along the axis of Vzz. These counts move charge from anions to cations, so they compare only between sites with like neighbours, and to about 0.03 electron. A positive imbalance makes Vzz more positive, but uneven p orbitals, which aren't counted, often outweigh it.", "The isomer shift is against Ir metal, from the density at the nucleus by a straight line that is fitted to the measured shifts of 7 sites. So few sites make the known error itself unsure, and five of them are complex ions, which we calculated in salts of our own choice."]}, "run_times": {"this_property": ["r²SCAN single point with electric field gradients (10 atoms, 1,728 k-points): 50 s on 16 vCPUs (Intel Xeon).", "r²SCAN single point with electric field gradients on a coarser k-mesh as a check (10 atoms, 900 k-points): 96 s on 4 vCPUs (Intel Xeon).", "r²SCAN single point (10 atoms, 384 k-points): 18 s on 16 vCPUs (AMD EPYC).", "Together these used 25 vCPU-minutes."]}}